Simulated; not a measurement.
{"material": "amorphous SiO₂/largely crystalline HfO₂ with an oxide layer of 75% Nb and 25% Ba", "family": "dipole layers between amorphous silica and largely crystalline hafnia", "design": {"dopant": "Nb", "codopant": "Ba", "share": 25}, "added_cations_1e14_per_cm2": {"Ba": 1.81, "Nb": 5.44}, "method": "Learned potentials made this structure. NEP89 quenched the two films, and PET-MAD relaxed them, and then, with every mass set to 25 u, melted the middle of the stack at 5000 K, held it at 3200 K for 4.5 ps, cooled it to 1400 K in 9 ps and then to 100 K, and relaxed it. r²SCAN at 500 eV (PAW, Γ point, dipole correction) then relaxed it for up to 12 steps, towards 0.12 eV/Å. Atoms tagged 0 stayed where the potentials put them, and those tagged 2 moved as one body. The undoped stacks' and crystalline oxides' values were calculated beforehand in the DFT code, with the same PAW files. A threshold shift is the vacuum step of a blank, which is the same stack with a layer of HfO₂, less this stack's.", "check_against_measurements": "This method missed its check: for six elements, differences between mean shifts were 0.32 V off, where 0.25 was allowed and predicting no change gives 0.44. That supports a large change's direction, and not its size. The other quantities are unchecked. No measured shift was compared for Ba. No measured shift was compared for Nb.", "limits": "There is no silicon channel, gate metal or fixed charge, and the layer was put at the interface by hand. The potentials have no explicit long-range electrostatics. PET-MAD's energies favour large dipoles more than r²SCAN's do, so it probably exaggerates differences between layers. The slab's free faces can set its gap. The melt's height is fixed by an assumed volume for each oxide, which the added thickness mostly repeats.", "note": "This is one small glass. Its step scatters from glass to glass by 0.6 to 1.2 V, depending on the layer, so only the mean of many is a prediction. A state's shares are as the DFT code divides it among the atoms, and another division would give other shares.", "zero_of_the_shifts": "The blank only adds HfO₂ to HfO₂, which should shift nothing, yet its vacuum step lies 0.26 ± 0.05 V from that of the stack with no layer, for an unknown cause. So the zero of these shifts is unsure by about that much, and those from the blank were mostly more negative than the measured ones.", "threshold_shift_of_all_cells_V": {"mean": -0.672, "standard_error": 0.066, "cells": 127, "mean_from_the_stack_with_no_layer": -0.406}, "r2SCAN": {"vacuum_step_hafnia_less_silica_eV": -1.321, "slab_gap_eV": 3.737, "highest_filled_state_shares": {"O": 0.96, "Si": 0.0, "Hf": 0.04, "Ba": 0.0, "Nb": 0.0}, "lowest_empty_state_shares": {"O": 0.32, "Si": 0.0, "Hf": 0.05, "Ba": 0.0, "Nb": 0.63}, "threshold_shift_V": -0.324, "largest_force_left_eV_per_angstrom": 0.109, "dopants": {"Ba": {"effective_coordination_number": 4.6, "oxygen_bond_angstrom": 2.658, "share_of_its_oxygens_on_Si": 0.22, "share_of_its_oxygens_on_Hf": 0.33}, "Nb": {"effective_coordination_number": 4.77, "oxygen_bond_angstrom": 1.934, "share_of_its_oxygens_on_Si": 0.21, "share_of_its_oxygens_on_Hf": 0.54}}, "Si_O_Si_bridges": 45, "oxygens_on_one_Si": 6, "O_O_bonds": 0}, "structure_from_the_learned_potentials": {"cell_angstrom": [10.5, 10.5, 30.0], "elements": "O Si Si O O Si Si O O Si O O Si O O O O O Si O O O O O O O O O Si O O Si O O O Si Si O O O Si O O O Si O O Si O O Si Si Si O Si O O O O Si O O Si Si Si O Si Si O O O O O O Hf O Hf Hf O O O O Hf Hf O Hf O O O O O O Hf Hf O O Hf Hf O O Hf O O Hf Hf O O O O Hf Hf O O Hf O O Hf O O O O O Hf O O Hf O Hf O Hf O O O O Hf O O O Hf O O O O Hf O O O O O Ba O Nb O O Nb O O O Nb Nb O O O Nb O O Nb O Ba", "tags": "0111010000010110100011110101010100000000111101111010001110010101110110011122112221212211122212112211221222211112112111221212121112222212112211211111111111111111111111111", "positions_angstrom": [[0.079, 10.281, 7.734], [7.594, 3.102, 11.643], [8.594, 6.047, 12.071], [1.227, 3.488, 9.843], [1.404, 2.57, 7.53], [6.545, 3.398, 9.113], [5.028, 10.358, 7.098], [2.867, 2.865, 5.42], [10.083, 4.404, 7.753], [9.795, 4.608, 6.142], [2.537, 8.238, 8.502], [7.757, 2.86, 10.04], [1.362, 2.436, 5.908], [10.329, 8.037, 12.671], [4.161, 8.704, 10.606], [9.0, 10.304, 5.574], [8.378, 7.045, 10.79], [5.268, 10.115, 8.677], [1.043, 3.939, 8.33], [8.203, 4.44, 5.791], [8.618, 9.111, 9.141], [5.191, 6.566, 11.7], [0.856, 2.119, 11.948], [0.591, 8.929, 10.207], [4.459, 1.349, 6.794], [10.245, 10.438, 12.321], [0.972, 0.906, 5.518], [6.295, 7.41, 9.366], [0.024, 10.211, 6.096], [1.964, 4.547, 12.027], [4.045, 9.175, 6.565], [4.878, 2.145, 11.089], [6.815, 3.069, 7.574], [0.403, 8.743, 5.575], [2.076, 5.134, 7.935], [9.358, 0.05, 8.786], [3.682, 5.298, 8.157], [0.218, 3.483, 5.381], [10.279, 6.094, 5.692], [7.656, 1.917, 5.455], [5.514, 6.173, 10.138], [2.17, 9.356, 12.256], [7.783, 4.641, 12.032], [3.365, 2.554, 11.45], [0.621, 7.326, 6.315], [4.028, 5.616, 9.693], [6.053, 2.723, 12.061], [5.289, 9.804, 10.266], [6.758, 9.376, 10.838], [2.228, 7.192, 6.104], [0.624, 9.154, 11.834], [4.264, 2.882, 6.266], [7.805, 0.562, 6.32], [8.265, 0.832, 7.865], [9.976, 1.34, 11.594], [5.208, 2.597, 9.578], [6.423, 4.939, 9.581], [6.435, 10.212, 6.315], [4.238, 3.925, 7.523], [1.173, 5.914, 11.732], [4.31, 6.599, 7.403], [1.246, 6.479, 10.195], [3.308, 7.849, 7.113], [1.882, 3.159, 11.28], [1.132, 7.765, 9.193], [9.792, 0.989, 10.019], [7.058, 3.302, 6.003], [7.579, 8.222, 10.021], [0.419, 8.929, 15.275], [5.545, 3.432, 5.386], [0.199, 7.421, 7.899], [8.721, 2.113, 12.257], [9.88, 7.23, 20.962], [1.947, 7.284, 20.736], [4.316, 3.796, 23.093], [0.434, 3.799, 24.567], [5.998, 9.111, 20.469], [8.609, 7.335, 19.309], [5.731, 5.551, 22.61], [3.202, 5.546, 22.805], [2.876, 0.295, 24.616], [8.798, 4.188, 17.128], [6.98, 2.045, 24.193], [0.84, 5.54, 20.523], [8.453, 5.547, 22.805], [6.98, 9.045, 24.194], [7.163, 0.297, 20.729], [2.343, 0.416, 17.151], [4.699, 5.475, 19.238], [8.125, 7.295, 24.617], [5.685, 3.799, 24.565], [5.729, 2.049, 22.608], [8.572, 3.803, 19.175], [1.731, 9.044, 24.195], [10.107, 0.21, 17.418], [9.868, 3.79, 20.915], [1.73, 5.545, 24.196], [4.317, 7.296, 23.094], [7.501, 9.096, 18.912], [9.357, 7.382, 17.304], [1.73, 2.045, 24.193], [0.435, 0.299, 24.567], [1.901, 0.3, 20.493], [9.568, 3.796, 23.093], [9.567, 7.298, 23.094], [0.434, 7.301, 24.569], [0.48, 2.05, 22.61], [10.004, 8.974, 19.147], [9.862, 0.41, 20.879], [0.481, 8.669, 17.273], [3.483, 7.291, 19.214], [3.203, 9.045, 22.805], [4.63, 7.387, 20.928], [6.134, 5.577, 20.557], [8.126, 0.295, 24.616], [2.099, 2.272, 18.843], [8.661, 0.297, 19.214], [4.598, 3.68, 20.942], [2.875, 7.293, 24.618], [3.202, 2.048, 22.804], [2.294, 5.48, 19.004], [8.452, 9.047, 22.805], [3.361, 0.323, 19.077], [2.876, 3.795, 24.619], [10.081, 2.263, 18.844], [9.566, 0.297, 23.092], [4.598, 0.294, 20.935], [6.026, 1.996, 20.472], [7.529, 1.989, 18.913], [4.316, 0.297, 23.092], [5.684, 0.3, 24.566], [0.482, 5.551, 22.611], [8.453, 2.047, 22.803], [5.684, 7.299, 24.569], [0.88, 8.994, 20.569], [0.481, 9.049, 22.609], [7.506, 5.62, 18.999], [4.88, 0.553, 11.194], [6.981, 5.545, 24.195], [5.731, 9.049, 22.61], [7.133, 7.378, 20.765], [7.12, 3.766, 20.675], [8.126, 3.795, 24.618], [0.767, 2.135, 20.51], [3.531, 5.552, 14.951], [4.584, 9.152, 18.957], [1.311, 6.819, 16.88], [2.18, 6.841, 12.612], [4.592, 1.993, 19.007], [2.32, 0.217, 14.358], [0.807, 1.907, 15.468], [9.459, 7.868, 14.451], [3.957, 6.921, 17.237], [1.972, 3.797, 20.771], [0.861, 1.662, 17.211], [9.848, 6.088, 15.082], [8.053, 6.826, 13.361], [4.365, 8.569, 13.745], [2.839, 5.507, 16.57], [10.135, 5.438, 16.835], [8.055, 8.685, 15.14], [1.087, 4.253, 16.743], [10.143, 5.55, 12.066], [3.718, 7.86, 12.247], [2.029, 8.832, 18.735], [10.057, 5.523, 18.959], [3.468, 3.834, 19.3], [3.701, 3.979, 17.398], [5.915, 7.035, 15.246]]}, "structure_after_r2SCAN": {"cell_angstrom": [10.5, 10.5, 30.0], "elements": "O Si Si O O Si Si O O Si O O Si O O O O O Si O O O O O O O O O Si O O Si O O O Si Si O O O Si O O O Si O O Si O O Si Si Si O Si O O O O Si O O Si Si Si O Si Si O O O O O O Hf O Hf Hf O O O O Hf Hf O Hf O O O O O O Hf Hf O O Hf Hf O O Hf O O Hf Hf O O O O Hf Hf O O Hf O O Hf O O O O O Hf O O Hf O Hf O Hf O O O O Hf O O O Hf O O O O Hf O O O O O Ba O Nb O O Nb O O O Nb Nb O O O Nb O O Nb O Ba", "tags": "0111010000010110100011110101010100000000111101111010001110010101110110011122112221212211122212112211221222211112112111221212121112222212112211211111111111111111111111111", "positions_angstrom": [[0.079, 10.281, 7.734], [7.644, 3.143, 11.664], [8.729, 6.062, 12.21], [1.213, 3.513, 9.85], [1.404, 2.57, 7.53], [6.594, 3.408, 9.115], [5.028, 10.358, 7.098], [2.867, 2.865, 5.42], [10.083, 4.404, 7.753], [9.795, 4.608, 6.142], [2.537, 8.238, 8.502], [7.804, 2.901, 10.059], [1.362, 2.436, 5.908], [10.558, 8.036, 12.758], [4.206, 8.682, 10.583], [9.0, 10.304, 5.574], [8.38, 7.142, 11.016], [5.268, 10.115, 8.677], [1.043, 3.939, 8.33], [8.203, 4.44, 5.791], [8.649, 9.11, 9.189], [5.272, 6.566, 11.689], [0.888, 2.108, 11.928], [0.628, 8.918, 10.236], [4.459, 1.349, 6.794], [10.286, 10.419, 12.304], [0.972, 0.906, 5.518], [6.39, 7.406, 9.384], [0.024, 10.211, 6.096], [2.049, 4.524, 12.031], [4.045, 9.175, 6.565], [4.922, 2.155, 11.076], [6.815, 3.069, 7.574], [0.403, 8.743, 5.575], [2.076, 5.134, 7.935], [9.358, 0.05, 8.786], [3.682, 5.298, 8.157], [0.218, 3.483, 5.381], [10.279, 6.094, 5.692], [7.656, 1.917, 5.455], [5.566, 6.179, 10.124], [2.295, 9.373, 12.241], [7.862, 4.678, 12.082], [3.388, 2.53, 11.383], [0.621, 7.326, 6.315], [4.074, 5.622, 9.684], [6.086, 2.754, 12.059], [5.304, 9.811, 10.263], [6.768, 9.404, 10.862], [2.228, 7.192, 6.104], [0.737, 9.178, 11.855], [4.264, 2.882, 6.266], [7.805, 0.562, 6.32], [8.265, 0.832, 7.865], [10.004, 1.327, 11.591], [5.267, 2.589, 9.57], [6.468, 4.949, 9.562], [6.435, 10.212, 6.315], [4.238, 3.925, 7.523], [1.29, 5.914, 11.743], [4.31, 6.599, 7.403], [1.347, 6.496, 10.213], [3.308, 7.849, 7.113], [1.905, 3.154, 11.263], [1.147, 7.764, 9.201], [9.802, 0.994, 10.014], [7.058, 3.302, 6.003], [7.62, 8.238, 10.099], [1.037, 8.948, 15.304], [5.545, 3.432, 5.386], [0.199, 7.421, 7.899], [8.756, 2.117, 12.259], [10.909, 7.34, 21.047], [2.97, 7.396, 20.809], [5.378, 3.908, 23.183], [1.496, 3.911, 24.657], [6.996, 9.217, 20.553], [9.579, 7.431, 19.419], [6.794, 5.663, 22.7], [4.264, 5.658, 22.895], [3.938, 0.407, 24.706], [9.738, 4.222, 17.273], [8.042, 2.157, 24.283], [1.839, 5.654, 20.595], [9.515, 5.658, 22.895], [8.043, 9.156, 24.284], [8.189, 0.398, 20.843], [3.308, 0.568, 17.18], [5.675, 5.584, 19.3], [9.187, 7.406, 24.707], [6.747, 3.911, 24.655], [6.791, 2.161, 22.698], [9.572, 3.899, 19.316], [2.793, 9.155, 24.285], [11.077, 0.306, 17.516], [10.914, 3.906, 21.008], [2.793, 5.657, 24.286], [5.38, 7.408, 23.184], [8.477, 9.207, 19.018], [10.233, 7.468, 17.359], [2.793, 2.157, 24.283], [1.497, 0.411, 24.657], [2.929, 0.386, 20.553], [10.63, 3.908, 23.183], [10.629, 7.409, 23.184], [1.496, 7.412, 24.659], [1.542, 2.162, 22.7], [10.968, 9.048, 19.218], [10.905, 0.498, 20.965], [1.346, 8.733, 17.304], [4.462, 7.403, 19.277], [4.265, 9.157, 22.895], [5.653, 7.484, 20.997], [7.116, 5.684, 20.64], [9.188, 0.406, 24.706], [3.098, 2.364, 18.934], [9.653, 0.395, 19.331], [5.632, 3.807, 21.019], [3.938, 7.405, 24.708], [4.264, 2.16, 22.894], [3.253, 5.589, 19.059], [9.514, 9.158, 22.895], [4.349, 0.444, 19.12], [3.939, 3.907, 24.709], [11.08, 2.352, 18.958], [10.628, 0.409, 23.182], [5.628, 0.411, 21.007], [7.039, 2.1, 20.563], [8.527, 2.093, 19.032], [5.378, 0.408, 23.182], [6.746, 0.412, 24.656], [1.544, 5.662, 22.701], [9.515, 2.159, 22.893], [6.746, 7.411, 24.659], [1.878, 9.09, 20.621], [1.543, 9.161, 22.699], [8.493, 5.71, 19.122], [4.91, 0.56, 11.208], [8.043, 5.657, 24.285], [6.793, 9.161, 22.7], [8.146, 7.486, 20.875], [8.137, 3.872, 20.8], [9.189, 3.907, 24.708], [1.798, 2.23, 20.596], [4.281, 5.618, 15.002], [5.555, 9.254, 19.038], [2.168, 6.893, 16.89], [2.322, 6.798, 12.654], [5.586, 2.119, 19.095], [2.915, 0.336, 14.225], [1.629, 2.016, 15.548], [10.024, 7.858, 14.636], [4.817, 7.003, 17.28], [3.008, 3.913, 20.843], [1.815, 1.776, 17.284], [10.551, 6.073, 15.166], [8.452, 6.717, 13.635], [4.543, 8.632, 13.69], [3.691, 5.567, 16.662], [11.002, 5.505, 16.909], [8.634, 8.708, 15.297], [1.975, 4.316, 16.846], [10.255, 5.551, 12.033], [3.821, 7.857, 12.255], [2.973, 8.916, 18.755], [11.029, 5.654, 19.039], [4.466, 3.946, 19.382], [4.629, 4.073, 17.473], [6.395, 7.297, 15.103]]}, "run_times": ["melt and quench of 2 cells with the learned potential PET-MAD, 64 runs (169 atoms): 2,236 to 5,344 s each on 4 vCPUs (AMD EPYC, Intel Xeon).", "r²SCAN relaxation, 127 runs (169 atoms): 127 to 1,087 s each on 16 vCPUs (AMD EPYC, Intel Xeon).", "HSE06 single point, 4 runs (169 atoms): 777 to 958 s each on 16 vCPUs (Intel Xeon)."]}